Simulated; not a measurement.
{"formula": "ZrCuSiAs", "space_group": "P4/nmm", "property": "Seebeck coefficient against doping and temperature", "of": {"carriers": "holes"}, "method": {"name": "Boltzmann equation at a constant relaxation time, on HSE06's bands with spin–orbit coupling, as our own script fitted them to its levels and r²SCAN's", "program": "The DFT code and BoltzTraP2 26.3.1", "known_error": "In our tests on five undoped semimetals at 300 K, it had the wrong sign in two, and missed the measured coefficients by 8 to 79 μV/K, while it gave another, Fe₂VAl, a false gap of about 1 eV. In later tests with the DFT code on ScAs and WSi₂, whose bands overlap by over 1 eV, it had the right signs, and missed their small coefficients by up to 7 μV/K. Our only test on a doped crystal whose bands overlap by over 0.1 eV in r²SCAN was Cu₃SbSe₄, which is really a semiconductor, and there it missed measured coefficients by up to 370 μV/K. Our checks add no k-points between the lines that a note describes, so a value can occasionally be off by several times what they show, above all where many bands cross near an edge, as in a supercell."}, "notes": ["Each mass is that of one parabolic band with as many holes and the same conductivity or Seebeck coefficient. Those are of the holes alone, and count the undoped crystal's own among them.", "The values without an axis are for grains of all orientations side by side.", "While one sign of carrier conducts, the coefficient depends on how the relaxation time changes with energy, and not on its length. The second set of values has scattering in proportion to the density of states, which in doped crystals missed measurements by more, nearly always falling short, and sometimes had the wrong sign. Among undoped semimetals it had the measured sign in CoSi, NbP, NbAs, TaAs and ScAs, but on r²SCAN's bands not in Fe₂VAl.", "Doping only moves the Fermi level in the static crystal's bands, which is crude at 10²¹ per cm³. Phonon drag and polarons are left out, and whether the crystal can be so doped or so heated isn't calculated."], "caution": "Some of these results are doubtful; see the notes after them.", "values": {"net_doping_per_cm3": [1e+18, 1e+19, 1e+20, 1e+21], "seebeck_coefficient_microvolt_per_K": {"300 K": [-6, -6, -6, -13], "600 K": [-12, -12, -13, -16], "900 K": [-16, -16, -16, -13]}, "seebeck_coefficient_with_scattering_by_density_of_states_microvolt_per_K": {"300 K": [0, 0, 0, -3], "600 K": [2, 2, 1, -2], "900 K": [4, 4, 3, -2]}, "seebeck_coefficient_by_axis_microvolt_per_K": {"a": {"300 K": [-6, -7, -7, -16], "600 K": [-13, -14, -14, -20], "900 K": [-18, -18, -18, -16]}, "c": {"300 K": [-1, -1, -1, 1], "600 K": [-2, -2, -2, 5], "900 K": [-4, -4, -3, 10]}}, "conductivity_over_relaxation_time_1e18_per_ohm_m_s": {"300 K": [250, 250, 250, 210], "600 K": [250, 250, 240, 210], "900 K": [240, 240, 240, 220]}, "conductivity_over_relaxation_time_by_axis_1e18_per_ohm_m_s": {"a": {"300 K": [330, 330, 330, 270], "600 K": [330, 330, 320, 270], "900 K": [320, 320, 320, 280]}, "c": {"300 K": [86, 86, 86, 85], "600 K": [86, 86, 86, 87], "900 K": [88, 88, 88, 89]}}, "undoped_seebeck_coefficient_microvolt_per_K": {"300 K": -6, "600 K": -12, "900 K": -16}, "undoped_seebeck_coefficient_with_scattering_by_density_of_states_microvolt_per_K": {"300 K": 1, "600 K": 2, "900 K": 4}, "undoped_seebeck_coefficient_by_axis_microvolt_per_K": {"a": {"300 K": -6, "600 K": -13, "900 K": -18}, "c": {"300 K": -1, "600 K": -2, "900 K": -4}}, "undoped_conductivity_over_relaxation_time_1e18_per_ohm_m_s": {"300 K": 250, "600 K": 250, "900 K": 240}, "undoped_conductivity_over_relaxation_time_by_axis_1e18_per_ohm_m_s": {"a": {"300 K": 330, "600 K": 330, "900 K": 320}, "c": {"300 K": 86, "600 K": 86, "900 K": 88}}, "undoped_carriers_of_each_sign_per_cm3": {"300 K": 6.8e+20, "600 K": 7.2e+20, "900 K": 7.8e+20}, "fermi_level_below_the_valence_band_top_eV": {"300 K": [0.46, 0.46, 0.47, 0.59], "600 K": [0.46, 0.46, 0.47, 0.6], "900 K": [0.47, 0.47, 0.48, 0.6]}, "conductivity_mass_in_electron_masses": {"300 K": [0.17, 0.17, 0.17, 0.23], "600 K": [0.18, 0.18, 0.18, 0.23], "900 K": [0.19, 0.19, 0.19, 0.24]}, "seebeck_mass_in_electron_masses": {"300 K": [0.42, 0.42, 0.42, 0.39], "600 K": [0.43, 0.43, 0.43, 0.45], "900 K": [0.47, 0.47, 0.47, 0.53]}, "overlap_of_these_bands_eV": 0.73}, "structure": {"origin_choice": 2, "cell": {"a": 3.65, "c": 9.707}, "sites": [["Zr", "2c", 0.25, 0.25, 0.2785], ["Cu", "2a", 0.75, 0.25, 0], ["Si", "2b", 0.75, 0.25, 0.5], ["As", "2c", 0.25, 0.25, 0.8245]], "relaxed_in": "r²SCAN", "starting_structure": "a calculated one from the Materials Project"}, "ground_state": {"method": "r²SCAN", "program": "dft", "energy_above_hull_meV_per_atom": 14, "magnetic_order": "none"}, "notes_on_the_results": {"notes": ["The bands are r²SCAN's, corrected by a fit to HSE06's own levels at 42 k-points. Near the edges the fit misses a point that is left out of it by about 6 meV, on average.", "The bands have an overlap of 0.73 eV, against an overlap of 0.70 eV in r²SCAN with spin–orbit coupling. A narrow gap or an overlap can change much with the method, and these results with it.", "Within 0.3 eV of their top, the valence bands have maxima at a point near k = (0.17, 0.16, 0.5) (4 valleys) and at a point near k = (0.19, 0.19, 0.06) (8 valleys, 0.20 eV lower). Here k is in the reciprocal axes of the conventional cell. Valleys with a barrier of under 15 meV between them count as one. Where two bands cross, the interpolation can make the crossing look like a valley.", "The sums count the calculated bands' states within 1.2 eV of the band edges, with BoltzTraP2's limit on the Fermi function's argument (fd._FD_XMAX) set to 60. For the second set, our script finds the mean squared velocity at each energy in bins of 0.005 meV, on up to eight randomly shifted k-meshes.", "BoltzTraP2 interpolated the bands from 1,713 k-points that symmetry leaves distinct, and misses further points in and around the overlap by about 10 meV. The crystal's lattice planes lie up to 9.7 Å apart, so each k-point near a band edge was put on a line of 12 across the zone, at right angles to those planes. As a check, the sums were repeated with lines of half as many, and with a Fourier series that is smoother from one line to the next, and on a coarser mesh of the interpolated bands, each time with other random shifts. That changes the given tables of Seebeck coefficients and conductivities by 2% or less, with a coefficient's size taken as at least 86 μV/K and at most 500.", "If the real crystal has a gap, even HSE06 may leave it too narrow or closed, since the structure was relaxed without one, which can move the bonds that set it.", "The undoped crystal's own electrons and holes change the coefficient by 10 μV/K or more up to 10²¹ per cm³ at 300 K, up to 10²¹ at 600 K and up to 10²¹ at 900 K, and the second set's often at heavier doping and lower temperature too. Those values, of which some even have their sign reversed, hang on the overlap, and on giving electrons and holes the same relaxation time.", "The undoped values hang on the overlap, and the coefficient above all on the assumption that electrons and holes have the same relaxation time. At 300, 600 and 900 K the two sets disagree even in its sign, so the bands alone don't settle it.", "No doping that was calculated gives the coefficient the carriers' own sign, so they have no power factor."]}, "run_times": {"this_property": ["r²SCAN+SOC single point with band energies, 19 runs (8 atoms, 384 k-points): from 12 s (bands at 6 k-points) to 80 s (bands at 129 k-points) on 16 vCPUs, summing to 12 min.", "Gaussian-process model of a hybrid's correction to the bands, 3 runs: 2 s each on 4 vCPUs (Intel Xeon), summing to 6 s.", "HSE06+SOC single point with band energies, 2 runs (8 atoms, 36 k-points, light settings): 6.4 min (bands at 18 k-points) and 6.9 min (bands at 14 k-points) on 16 vCPUs (AMD EPYC).", "BoltzTraP2, band interpolation and Boltzmann transport, 4 runs (8 atoms, 7 bands): from 35 s to 74 s (both of those: 1,713 irreducible k-points) on 4 vCPUs (Intel Xeon), summing to 3.9 min.", "BoltzTraP2, band interpolation and search for valleys (8 atoms, 7 bands, 687 irreducible k-points): 21 s on 4 vCPUs (Intel Xeon).", "Together these used 7.0 vCPU-hours."]}}